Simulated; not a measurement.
{"material": "amorphous Zn₆₅In₂₅Sn₁₀ oxide", "family": "amorphous oxide semiconductors", "design": {"base": "Zn", "second": "In", "second_percent": 25, "third": "Sn", "third_percent": 10, "fourth": null, "fourth_percent": 0}, "nominal_atomic_percent": {"In": 11.24, "O": 55.06, "Sn": 4.49, "Zn": 29.21}, "method": "One cell of this glass, which learned potentials quenched from the melt and DFT then relaxed. One cell's values scatter about the glass's. Springs kept the hot anions from pairing. So fast a quench leaves more disorder than a real glass has, and the composition may really crystallise or unmix. VASP then calculated the cells in r²SCAN+rVV10 at one k-point, without spin. A cell counts as relaxed if no force is over 0.15 eV/Å. A learned potential proposes how the ions follow a strain or a field, and directions in which it slides are pinned. That can leave one cell's modulus a fifth too high. The moduli are Voigt's averages, an upper bound. Neighbours are counted within 1.32 times the cation's usual distance to its three nearest anions, and their means are over the cations. The mean bond length averages each kind of bond's median. The formation energy is from the elements' crystals and molecules, whose runs had their own cutoff and k-meshes, with no correction. The electrons' responses are plain r²SCAN's. ε∞ is from our DFT code, by perturbation theory on a 3×3×3 mesh, with the cells as VASP had relaxed them. The ions' part of κ is VASP's, with Born charges from a finite field at one k-point. The spectrum is VASP's, of independent electrons on a 3×3×3 mesh, with the empty bands raised by HSE06's shift. Tauc's line is fitted where α is 30,000 to 200,000 per cm, and no gap is given where it ends well below the cells' lowest transitions. The index is at 633 nm, from our DFT code's ε∞, with that spectrum's dispersion.", "check_against_measurements": {"summary": "Against measurements on dense films and bulk glasses of oxides and oxynitrides, this method's mean error, and its root-mean-square error in a change, were: density 1% low and 5% (45 cases); Young's modulus 18% low and 21% (29 cases); index 1% high and 3% (34 cases); dielectric constant κ 3% low and 37% (76 cases); Tauc gap 13% low and 23% (31 cases, and 1 with no value). Over amorphous materials of all sorts, they were 1% high and 2% for 50 bond lengths, and 1% high and 13% for 53 coordination numbers. No formation energy or thermal conductivity was compared. Those cases had ε∞ from VASP's finite field at one k-point, so the index and κ with our DFT code's ε∞ haven't been compared with measurements.", "properties": {"density": {"bar": "met", "least_change_taken_as_resolved": "12%"}, "Young's modulus": {"bar": "missed, with an error in a change of 21% (23% among films), against a bar of 11% and 64% for predicting no change", "least_change_taken_as_resolved": "26%"}, "refractive index": {"bar": "missed, with an error in a change of 4.1% among films, against a bar of 3.5% and 19% for predicting no change", "least_change_taken_as_resolved": "7%"}, "dielectric constant κ": {"bar": "missed, with an error in a change of 37% (45% among films), against a bar of 15% and 90% for predicting no change", "least_change_taken_as_resolved": "57%"}, "mean bond length": {"bar": "missed, with an error in a change of 2.7% among films, against a bar of 2% and 22% for predicting no change", "least_change_taken_as_resolved": "4%"}, "mean coordination number": {"bar": "missed, with an error in a change of 13% (15% among films), against a bar of 10% and 69% for predicting no change", "least_change_taken_as_resolved": "17%"}}}, "atoms_in_the_cell": {"In": 12, "O": 55, "Sn": 4, "Zn": 29}, "density_g_per_cm3": 6.181, "youngs_modulus_gpa": 111.497, "mean_coordination": 4.756, "mean_bond_length_angstrom": 2.051, "formation_energy_ev_per_atom": -1.654, "static_dielectric_constant": 12.783, "refractive_index": 2.184, "bulk_modulus_gpa": 112.612, "shear_modulus_gpa": 41.76, "electronic_dielectric_constant": 4.427, "hse06_gap_between_levels_at_gamma_ev": 2.191, "failures": [], "structure_from_the_learned_potential": {"cubic_cell_side_angstrom": 10.772, "positions_angstrom": {"In": [[3.47, 10.37, 3.889], [5.061, 5.422, 0.548], [10.511, 10.004, 9.246], [2.359, 7.969, 0.479], [8.708, 8.321, 2.046], [7.15, 1.085, 8.642], [3.549, 2.129, 1.722], [0.648, 2.757, 3.345], [1.426, 4.677, 0.139], [6.654, 9.319, 5.631], [4.474, 10.669, 10.176], [1.309, 8.02, 3.745]], "O": [[2.743, 0.836, 0.177], [10.056, 4.445, 10.579], [4.779, 3.344, 0.532], [5.604, 7.623, 5.044], [4.992, 1.531, 8.9], [6.761, 2.919, 4.798], [4.86, 5.037, 9.212], [1.0, 6.608, 9.935], [8.058, 10.512, 4.726], [8.822, 5.906, 8.424], [10.768, 6.994, 5.003], [3.501, 3.393, 7.048], [8.149, 8.167, 6.611], [2.59, 6.288, 4.19], [6.254, 0.362, 6.692], [4.162, 8.532, 10.372], [0.913, 9.39, 0.121], [10.482, 1.183, 10.218], [7.461, 3.375, 2.216], [7.153, 5.527, 0.025], [9.928, 4.296, 3.017], [1.061, 0.615, 7.949], [10.573, 1.124, 2.268], [3.388, 6.872, 7.321], [1.94, 3.667, 1.894], [0.1, 10.217, 5.543], [10.336, 2.925, 7.686], [9.1, 8.436, 9.868], [5.308, 0.772, 1.257], [6.482, 10.01, 9.587], [9.531, 6.588, 1.312], [2.601, 8.963, 2.395], [0.858, 5.33, 7.217], [6.543, 8.371, 1.679], [6.285, 7.429, 8.814], [7.434, 3.37, 8.277], [3.609, 9.833, 7.924], [2.285, 0.991, 2.976], [2.144, 3.387, 9.461], [8.349, 10.44, 2.041], [3.126, 0.761, 5.741], [8.905, 0.003, 7.974], [8.614, 4.881, 5.565], [3.0, 5.995, 0.938], [5.204, 5.583, 2.646], [5.515, 10.417, 3.982], [9.818, 1.862, 4.768], [8.011, 7.133, 3.764], [10.453, 9.09, 2.986], [7.946, 1.912, 10.463], [4.103, 3.207, 3.544], [2.628, 8.906, 5.211], [0.675, 8.635, 7.656], [6.162, 5.4, 6.82], [1.466, 3.518, 5.079]], "Sn": [[9.768, 0.037, 3.819], [9.73, 6.53, 10.1], [6.86, 5.388, 8.785], [1.918, 10.071, 6.744]], "Zn": [[6.48, 2.377, 0.815], [9.174, 0.938, 0.848], [8.589, 3.251, 4.038], [7.772, 8.849, 8.449], [4.447, 8.103, 8.403], [9.48, 2.838, 9.462], [8.718, 4.632, 1.368], [7.128, 3.699, 6.445], [3.207, 5.003, 2.877], [5.904, 3.857, 3.285], [1.248, 5.414, 5.334], [6.615, 1.086, 4.846], [1.514, 1.55, 9.642], [10.09, 1.18, 6.757], [3.772, 7.274, 5.435], [9.762, 4.712, 7.124], [1.336, 10.718, 1.475], [4.426, 0.782, 7.194], [6.127, 7.156, 3.182], [4.118, 3.187, 9.31], [1.528, 6.916, 8.015], [7.4, 6.526, 5.731], [6.213, 8.267, 10.592], [4.234, 5.127, 7.281], [9.492, 5.901, 3.992], [3.252, 2.722, 5.218], [10.023, 8.475, 6.185], [1.523, 3.463, 7.476], [6.406, 10.309, 2.209]]}}, "structure_relaxed_by_dft": {"cubic_cell_side_angstrom": 10.754, "positions_angstrom": {"In": [[3.462, 10.348, 3.875], [5.052, 5.429, 0.553], [10.49, 9.99, 9.228], [2.355, 7.95, 0.477], [8.697, 8.308, 2.028], [7.131, 1.086, 8.621], [3.535, 2.115, 1.72], [0.653, 2.746, 3.348], [1.419, 4.667, 0.142], [6.648, 9.308, 5.629], [4.446, 10.637, 10.145], [1.309, 8.003, 3.739]], "O": [[2.732, 0.837, 0.176], [10.038, 4.434, 10.551], [4.765, 3.353, 0.551], [5.605, 7.611, 5.049], [4.987, 1.531, 8.901], [6.732, 2.92, 4.79], [4.849, 5.036, 9.206], [0.997, 6.598, 9.928], [8.038, 10.498, 4.711], [8.809, 5.898, 8.403], [10.751, 6.976, 4.997], [3.518, 3.36, 7.044], [8.132, 8.151, 6.6], [2.589, 6.276, 4.179], [6.242, 0.371, 6.683], [4.162, 8.504, 10.359], [0.924, 9.374, 0.1], [10.455, 1.178, 10.198], [7.463, 3.346, 2.218], [7.15, 5.506, 0.034], [9.936, 4.289, 3.004], [1.054, 0.626, 7.932], [10.545, 1.131, 2.262], [3.38, 6.86, 7.309], [1.932, 3.648, 1.887], [0.108, 10.195, 5.521], [10.312, 2.922, 7.662], [9.08, 8.426, 9.873], [5.274, 0.764, 1.255], [6.467, 9.998, 9.567], [9.536, 6.573, 1.317], [2.601, 8.947, 2.383], [0.866, 5.318, 7.218], [6.536, 8.346, 1.673], [6.287, 7.412, 8.802], [7.425, 3.359, 8.271], [3.603, 9.824, 7.925], [2.259, 0.989, 2.983], [2.143, 3.389, 9.44], [8.331, 10.422, 2.038], [3.122, 0.754, 5.725], [8.884, 10.75, 7.958], [8.598, 4.869, 5.542], [2.991, 5.983, 0.948], [5.2, 5.576, 2.647], [5.503, 10.387, 3.982], [9.796, 1.861, 4.767], [8.008, 7.138, 3.755], [10.447, 9.072, 2.967], [7.916, 1.912, 10.438], [4.095, 3.187, 3.533], [2.62, 8.886, 5.204], [0.665, 8.628, 7.651], [6.147, 5.38, 6.81], [1.468, 3.505, 5.084]], "Sn": [[9.75, 0.035, 3.808], [9.711, 6.517, 10.083], [6.85, 5.379, 8.77], [1.916, 10.057, 6.732]], "Zn": [[6.456, 2.372, 0.808], [9.145, 0.964, 0.853], [8.573, 3.248, 4.027], [7.77, 8.842, 8.432], [4.454, 8.087, 8.382], [9.451, 2.841, 9.433], [8.705, 4.611, 1.36], [7.12, 3.682, 6.435], [3.198, 4.989, 2.87], [5.895, 3.852, 3.277], [1.257, 5.403, 5.333], [6.588, 1.09, 4.823], [1.505, 1.558, 9.627], [10.061, 1.18, 6.732], [3.774, 7.259, 5.424], [9.753, 4.714, 7.096], [1.315, 10.699, 1.466], [4.412, 0.816, 7.181], [6.116, 7.147, 3.184], [4.115, 3.185, 9.302], [1.526, 6.913, 8.009], [7.384, 6.507, 5.717], [6.218, 8.266, 10.57], [4.219, 5.113, 7.272], [9.482, 5.893, 3.965], [3.259, 2.711, 5.208], [10.005, 8.45, 6.174], [1.523, 3.445, 7.46], [6.389, 10.291, 2.201]]}}, "run_times": ["r²SCAN response to a field in our DFT code, 4 runs (96 to 102 atoms): 27 to 38 s each on one H100."]}